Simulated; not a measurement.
{"material": "amorphous SiO₂/largely crystalline HfO₂ with an oxide layer of Pr, at 10.9×10¹⁴ cations/cm²", "family": "thinner and thicker dipole layers between amorphous silica and largely crystalline hafnia", "design": {"dopant": "Pr", "codopant": null, "share": 50, "cations": 12}, "added_cations_1e14_per_cm2": {"Pr": 10.88}, "method": "Learned potentials made this structure. NEP89 quenched the two films, and PET-MAD relaxed them, and then, with every mass set to 25 u, melted the middle of the stack at 5000 K, held it at 3200 K for 4.5 ps, cooled it to 1400 K in 9 ps and then to 100 K, and relaxed it. r²SCAN in our DFT code at 500 eV (PAW, Γ point, dipole correction) then relaxed it for up to 12 steps, towards 0.12 eV/Å. Atoms tagged 0 stayed where the potentials put them, and those tagged 2 moved as one body. The undoped stacks' and crystalline oxides' values were calculated beforehand in our DFT code, with the same PAW files. A threshold shift is the vacuum step of a blank, which is the same stack with a layer of HfO₂, less this stack's. The learned potential is poor for open 4f shells, so it melted La in place of Pr, and only the DFT relaxation tells the two apart. There Pr is trivalent, with its 4f electrons held in the core, so their levels are left out of the gap. The blank's layer has as many cations as this one. What HSE06 adds to the blank is taken from a blank with eight. No cell was tested for whether bonds still join the silica to the hafnia.", "check_against_measurements": "At this dose the method failed its check. With La, Al and Y, mean shifts from the blank were 0.37 V off, where predicting no shift gives 0.29, though the three came out in the measured order. From the stack with no layer, which wasn't the check's zero, they were 0.20 V off. The measured values were interpolated or scaled from other doses, and the other elements and quantities are unchecked at this one. No measured shift was compared for Pr.", "limits": "There is no silicon channel, gate metal or fixed charge, and the layer was put at the interface by hand. The potentials have no explicit long-range electrostatics. PET-MAD's energies favour large dipoles more than r²SCAN's do, so it probably exaggerates differences between layers. The slab's free faces can set its gap. The melt's height is fixed by an assumed volume for each oxide, which the added thickness mostly repeats.", "note": "This is one small glass. Its step scatters from glass to glass by 0.6 to 1.2 V, depending on the layer, so only the mean of many is a prediction. A state's shares are as our DFT code divides it among the atoms, and another division would give other shares.", "caution": "Some of these results are doubtful; see the notes after them.", "zero_of_the_shifts": "The blank only adds HfO₂ to HfO₂, which should shift nothing, yet its vacuum step lies 0.41 ± 0.05 V from that of the stack with no layer, for an unknown cause. So the zero of these shifts is unsure by about that much, and those from the blank were mostly more negative than the measured ones.", "threshold_shift_of_all_cells_V": {"mean": -0.858, "standard_error": 0.08, "cells": 127, "mean_from_the_stack_with_no_layer": -0.445}, "r2SCAN": {"vacuum_step_hafnia_less_silica_eV": -1.831, "slab_gap_eV": 3.896, "highest_filled_state_shares": {"O": 0.95, "Si": 0.04, "Hf": 0.0, "Pr": 0.0}, "lowest_empty_state_shares": {"O": 0.38, "Si": 0.0, "Hf": 0.62, "Pr": 0.0}, "threshold_shift_V": 0.819, "largest_force_left_eV_per_angstrom": 0.473, "dopants": {"Pr": {"effective_coordination_number": 5.91, "oxygen_bond_angstrom": 2.436, "share_of_its_oxygens_on_Si": 0.53, "share_of_its_oxygens_on_Hf": 0.44}}, "Si_O_Si_bridges": 39, "oxygens_on_one_Si": 19, "O_O_bonds": 0}, "structure_from_the_learned_potentials": {"cell_angstrom": [10.5, 10.5, 31.0], "elements": "O O Si O O O O O O Si Si O Si Si Si O O O Si O O O Si O O O Si Si O O Si O O O Si O Si O O Si O O O O O Si O Si O Si Si O O Si Si Si O O O O O Si O O O O Si Si O O O O Hf O O Hf Hf O O Hf O O O Hf O O O O O O O O O Hf O O O Hf Hf O O Hf O Hf O O Hf O Hf O Hf O O O Hf O Hf Hf O O O O O Hf Hf O Hf Hf Hf Hf O O O O O O Hf O O O O Hf O O O Pr Pr O O Pr O O O Pr Pr Pr O Pr Pr O Pr O Pr O O Pr O O O O O Pr O O", "tags": "011110111000001011111011111000010110111000100010011000110110111011010101211221211111222112112222112221111222212121111222221121121111112211222222111111111111111111111111111111", "positions_angstrom": [[4.499, 5.243, 8.05], [2.138, 2.828, 9.677], [8.877, 3.336, 14.423], [4.78, 6.303, 11.754], [7.401, 6.872, 16.245], [5.368, 9.921, 7.88], [9.001, 3.485, 12.87], [2.36, 0.11, 16.608], [9.445, 4.72, 10.864], [0.792, 3.009, 8.701], [7.914, 2.068, 6.426], [8.447, 5.785, 8.56], [2.76, 0.124, 5.686], [0.438, 2.083, 5.916], [8.744, 5.927, 10.135], [2.792, 8.955, 5.273], [3.165, 3.276, 11.97], [9.742, 7.207, 10.207], [7.655, 6.163, 14.806], [7.311, 6.158, 10.923], [9.592, 8.795, 12.171], [0.823, 3.657, 5.531], [2.605, 9.747, 10.959], [6.039, 1.134, 9.876], [5.792, 8.135, 18.438], [8.244, 2.064, 11.032], [2.01, 2.395, 11.284], [3.788, 9.513, 8.074], [1.086, 4.467, 7.982], [6.609, 2.054, 5.421], [2.963, 7.455, 6.104], [5.672, 8.989, 15.691], [4.731, 3.863, 5.796], [5.945, 3.457, 11.192], [6.318, 6.554, 12.134], [4.02, 1.155, 5.268], [3.112, 5.299, 16.142], [3.06, 8.655, 14.732], [8.226, 4.704, 15.117], [8.201, 5.135, 7.103], [9.337, 1.757, 5.673], [6.716, 5.608, 6.534], [2.338, 0.794, 11.465], [8.079, 3.522, 7.13], [2.84, 0.066, 7.305], [6.01, 0.874, 8.296], [6.436, 5.905, 13.672], [5.057, 2.26, 5.954], [9.622, 5.495, 6.332], [9.53, 3.108, 11.259], [6.651, 1.98, 11.159], [3.342, 8.028, 7.581], [1.396, 0.926, 5.226], [5.08, 5.308, 6.521], [0.194, 7.936, 11.29], [10.368, 3.266, 16.854], [7.493, 1.018, 7.617], [3.342, 9.114, 12.239], [7.801, 2.225, 14.885], [1.676, 6.366, 6.12], [1.161, 9.069, 10.634], [9.227, 10.071, 15.162], [10.035, 2.78, 9.614], [4.261, 6.503, 5.723], [3.519, 9.675, 9.652], [1.069, 6.968, 12.204], [0.707, 5.04, 6.47], [8.352, 8.371, 13.072], [0.707, 1.94, 7.498], [0.53, 2.592, 11.863], [5.08, 1.998, 7.567], [6.085, 1.257, 12.502], [9.026, 4.672, 24.235], [5.467, 10.088, 22.076], [6.92, 5.286, 19.916], [3.774, 2.085, 25.341], [7.274, 2.086, 25.343], [5.964, 0.524, 17.398], [5.523, 6.034, 25.716], [6.915, 9.192, 17.167], [3.724, 10.035, 20.031], [7.079, 10.279, 20.019], [8.077, 9.616, 14.069], [7.154, 2.037, 16.812], [0.27, 8.808, 23.959], [9.027, 3.23, 25.765], [3.774, 8.807, 23.956], [7.589, 7.896, 20.837], [7.546, 2.663, 20.868], [3.778, 6.086, 23.757], [1.875, 6.365, 16.234], [5.391, 7.366, 21.82], [7.268, 8.806, 23.958], [9.019, 9.92, 24.242], [7.272, 6.088, 23.757], [9.02, 0.786, 25.715], [2.056, 4.894, 22.025], [1.983, 8.777, 20.38], [5.522, 9.924, 24.245], [7.279, 3.557, 23.949], [2.023, 3.227, 25.758], [0.447, 1.087, 21.627], [2.168, 2.146, 21.593], [3.755, 0.974, 21.499], [9.016, 5.282, 21.979], [0.274, 6.088, 23.756], [5.527, 4.674, 24.234], [5.523, 0.789, 25.722], [0.271, 7.331, 25.345], [1.453, 8.526, 18.371], [3.773, 7.332, 25.345], [3.337, 4.29, 17.391], [9.018, 8.476, 25.77], [10.422, 7.961, 20.796], [7.13, 6.176, 21.691], [3.667, 7.569, 19.946], [7.088, 0.946, 21.676], [0.272, 2.084, 25.339], [2.022, 6.032, 25.712], [3.776, 3.556, 23.947], [2.022, 0.785, 25.712], [0.27, 0.837, 23.756], [9.006, 0.004, 21.984], [5.62, 3.477, 20.389], [7.269, 7.331, 25.346], [2.101, 7.397, 21.859], [0.424, 6.182, 21.641], [2.022, 9.919, 24.24], [8.937, 9.194, 20.239], [3.756, 6.175, 21.55], [4.147, 4.905, 19.98], [0.451, 5.442, 19.809], [0.349, 10.377, 19.977], [6.547, 3.265, 18.423], [3.78, 0.837, 23.758], [2.022, 8.475, 25.768], [5.426, 8.776, 20.377], [2.008, 10.134, 22.049], [7.27, 0.837, 23.759], [0.274, 3.557, 23.945], [5.519, 8.478, 25.774], [2.026, 4.671, 24.234], [9.023, 6.034, 25.714], [5.525, 3.232, 25.76], [3.213, 4.651, 14.656], [1.942, 0.102, 14.176], [10.398, 7.03, 17.336], [10.128, 8.861, 15.783], [4.086, 2.224, 19.674], [5.002, 3.178, 13.702], [10.06, 4.733, 17.431], [10.304, 3.234, 15.238], [10.424, 2.572, 20.471], [2.06, 3.69, 19.722], [0.3, 0.185, 17.624], [5.788, 5.488, 17.774], [4.387, 6.354, 16.225], [3.836, 1.901, 17.12], [5.293, 9.913, 13.668], [6.839, 8.139, 12.42], [2.907, 6.804, 13.419], [9.12, 2.376, 17.519], [4.258, 4.476, 10.061], [8.709, 7.033, 13.904], [10.297, 0.638, 14.688], [3.471, 8.457, 16.974], [5.565, 3.07, 16.026], [8.824, 8.784, 18.294], [8.316, 0.105, 16.417], [5.552, 4.82, 22.116], [3.959, 1.23, 14.484], [8.936, 3.979, 19.558], [5.369, 2.115, 21.893], [1.18, 2.526, 17.483]]}, "structure_after_r2SCAN": {"cell_angstrom": [10.5, 10.5, 31.0], "elements": "O O Si O O O O O O Si Si O Si Si Si O O O Si O O O Si O O O Si Si O O Si O O O Si O Si O O Si O O O O O Si O Si O Si Si O O Si Si Si O O O O O Si O O O O Si Si O O O O Hf O O Hf Hf O O Hf O O O Hf O O O O O O O O O Hf O O O Hf Hf O O Hf O Hf O O Hf O Hf O Hf O O O Hf O Hf Hf O O O O O Hf Hf O Hf Hf Hf Hf O O O O O O Hf O O O O Hf O O O Pr Pr O O Pr O O O Pr Pr Pr O Pr Pr O Pr O Pr O O Pr O O O O O Pr O O", "tags": "011110111000001011111011111000010110111000100010011000110110111011010101211221211111222112112222112221111222212121111222221121121111112211222222111111111111111111111111111111", "positions_angstrom": [[4.499, 5.243, 8.05], [2.152, 2.813, 9.652], [8.923, 3.384, 14.384], [4.658, 6.215, 11.78], [7.246, 6.556, 16.157], [5.368, 9.921, 7.88], [9.089, 3.296, 12.846], [2.084, 0.305, 16.508], [9.319, 4.705, 10.914], [0.792, 3.009, 8.701], [7.914, 2.068, 6.426], [8.447, 5.785, 8.56], [2.76, 0.124, 5.686], [0.438, 2.083, 5.916], [8.698, 5.937, 10.147], [2.792, 8.955, 5.273], [3.099, 3.324, 11.953], [9.737, 7.19, 10.236], [7.665, 6.137, 14.668], [7.245, 6.253, 10.893], [9.253, 8.949, 12.006], [0.823, 3.657, 5.531], [2.576, 9.745, 10.966], [5.99, 1.137, 9.878], [5.427, 8.316, 18.403], [8.179, 2.056, 10.98], [2.014, 2.378, 11.254], [3.788, 9.513, 8.074], [1.086, 4.467, 7.982], [6.609, 2.054, 5.421], [2.963, 7.455, 6.104], [5.49, 9.269, 15.903], [4.731, 3.863, 5.796], [5.913, 3.496, 11.168], [6.207, 6.543, 12.091], [4.02, 1.155, 5.268], [2.786, 5.509, 16.034], [2.93, 8.921, 14.67], [8.643, 4.922, 14.836], [8.201, 5.135, 7.103], [9.337, 1.757, 5.673], [6.716, 5.608, 6.534], [2.411, 0.803, 11.497], [8.079, 3.522, 7.13], [2.84, 0.066, 7.305], [6.01, 0.874, 8.296], [6.454, 5.775, 13.561], [5.057, 2.26, 5.954], [9.622, 5.495, 6.332], [9.495, 3.066, 11.222], [6.587, 2.001, 11.158], [3.342, 8.028, 7.581], [1.396, 0.926, 5.226], [5.08, 5.308, 6.521], [0.002, 8.085, 11.34], [10.162, 3.326, 16.931], [7.493, 1.018, 7.617], [3.365, 9.071, 12.188], [7.598, 2.59, 14.874], [1.676, 6.366, 6.12], [1.066, 9.168, 10.717], [8.869, 10.189, 15.131], [10.017, 2.828, 9.593], [4.261, 6.503, 5.723], [3.451, 9.659, 9.637], [0.798, 7.235, 12.423], [0.707, 5.04, 6.47], [8.07, 8.527, 12.986], [0.707, 1.94, 7.498], [0.519, 2.49, 11.784], [5.08, 1.998, 7.567], [5.978, 1.345, 12.523], [8.614, 4.883, 24.126], [5.084, 10.308, 21.956], [6.546, 5.577, 19.819], [3.362, 2.297, 25.232], [6.862, 2.298, 25.234], [5.586, 1.012, 17.395], [5.111, 6.246, 25.606], [6.564, 9.746, 17.471], [3.333, 10.233, 19.911], [6.662, 10.498, 19.789], [7.759, 9.775, 13.979], [6.862, 2.411, 16.754], [-0.142, 9.02, 23.85], [8.615, 3.441, 25.656], [3.362, 9.019, 23.847], [7.182, 8.188, 20.838], [7.157, 2.869, 20.769], [3.366, 6.298, 23.648], [1.546, 6.587, 16.064], [4.978, 7.563, 21.772], [6.856, 9.018, 23.848], [8.607, 10.132, 24.133], [6.86, 6.299, 23.648], [8.608, 0.998, 25.606], [1.639, 5.101, 21.923], [1.59, 8.988, 20.3], [5.11, 10.136, 24.136], [6.866, 3.769, 23.84], [1.611, 3.439, 25.649], [0.053, 1.333, 21.519], [1.801, 2.351, 21.437], [3.379, 1.196, 21.348], [8.612, 5.501, 21.869], [-0.138, 6.3, 23.646], [5.115, 4.886, 24.125], [5.111, 1.001, 25.612], [-0.141, 7.542, 25.236], [1.097, 8.703, 18.285], [3.36, 7.544, 25.236], [2.9, 4.505, 17.298], [8.606, 8.687, 25.66], [10.031, 8.188, 20.744], [6.735, 6.418, 21.593], [3.273, 7.779, 19.884], [6.689, 1.157, 21.537], [-0.14, 2.296, 25.23], [1.61, 6.244, 25.602], [3.364, 3.768, 23.838], [1.61, 0.997, 25.603], [-0.142, 1.049, 23.647], [8.588, 0.238, 21.873], [5.242, 3.716, 20.263], [6.857, 7.543, 25.237], [1.7, 7.604, 21.772], [0.022, 6.392, 21.538], [1.61, 10.131, 24.131], [8.587, 9.408, 20.185], [3.351, 6.371, 21.459], [3.736, 5.116, 19.905], [0.054, 5.736, 19.689], [-0.052, 10.618, 19.88], [6.334, 3.594, 18.362], [3.368, 1.049, 23.649], [1.61, 8.686, 25.659], [5.007, 8.944, 20.32], [1.619, 10.354, 21.948], [6.858, 1.049, 23.65], [-0.138, 3.769, 23.836], [5.107, 8.69, 25.665], [1.614, 4.883, 24.125], [8.611, 6.246, 25.604], [5.113, 3.443, 25.651], [2.987, 4.826, 14.567], [1.745, 0.321, 14.148], [10.105, 7.137, 17.248], [9.694, 8.972, 15.827], [3.74, 2.449, 19.52], [4.884, 3.335, 13.619], [9.914, 4.816, 17.433], [10.262, 3.126, 15.332], [10.026, 2.879, 20.494], [1.676, 3.914, 19.621], [-0.007, 0.268, 17.508], [5.57, 5.746, 17.572], [4.035, 6.594, 16.126], [3.494, 2.188, 16.968], [5.107, 10.041, 13.749], [6.538, 8.162, 12.439], [2.745, 6.99, 13.422], [8.836, 2.542, 17.552], [4.208, 4.489, 10.071], [8.515, 7.262, 13.862], [10.022, 0.66, 14.639], [3.212, 8.673, 16.936], [5.326, 3.5, 15.989], [8.455, 9.016, 18.255], [7.965, 0.347, 16.342], [5.168, 5.03, 22.011], [3.796, 1.432, 14.502], [8.552, 4.229, 19.48], [4.978, 2.335, 21.76], [0.925, 2.574, 17.646]]}, "notes_on_the_results": {"known_limit": "Where our DFT code holds a lanthanide's 4f shell in the core, it uses pslibrary's PAW files with an added f projector. That projector was set by agreement with VASP, so a repeat in VASP isn't wholly independent. "}, "run_times": ["melt and quench of 2 cells with the learned potential PET-MAD, 64 runs (174 atoms): 2,315 to 6,805 s each on 4 vCPUs (AMD EPYC, Intel Xeon).", "r²SCAN relaxation in our DFT code, 128 runs (174 atoms): 188 to 1,014 s each on 16 vCPUs (AMD EPYC, Intel Xeon).", "HSE06 single point in our DFT code, 4 runs (174 atoms): 614 to 946 s each on 16 vCPUs (AMD EPYC, Intel Xeon)."]}